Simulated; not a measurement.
{"formula": "C2H4Li2N2O6S", "space_group": "P2_1/c", "property": "spin–orbit splittings at the band edges", "method": {"name": "r²SCAN with spin–orbit coupling", "program": "dft", "known_error": "In our tests on 11 semiconductors with no atom heavier than tellurium, r²SCAN's split-off energies were typically 5% under the measured ones (in Carrier and Wei, arXiv:cond-mat/0403409), while its gaps are usually too narrow, and its spin splittings have had only one test against measurement (Sakano et al., arXiv:1205.3005)."}, "notes": ["The bands, and so the gap, were made self-consistent with spin–orbit coupling, with no atom moved.", "The crystal has an inversion, which with time reversal keeps every level twofold, so no band's spins are split.", "Coordinates of k are in the reciprocal axes of the conventional cell.", "The remaining notes are on the crystal's structure and ground state.", "The gap in r²SCAN+rVV10 is typically 20 to 30% too narrow, by our tests."], "structure": {"cell": {"a": 7.205, "b": 11.042, "c": 9.683, "beta": 124.25}, "sites": [["Li", "4e", 0.2116, 0.0497, 0.1834], ["Li", "4e", 0.2103, 0.0128, 0.5017], ["C", "4e", 0.3009, 0.6281, 0.4996], ["C", "4e", 0.4773, 0.0885, 0.8381], ["O", "4e", 0.0613, 0.6223, 0.062], ["O", "4e", 0.1186, 0.5938, 0.4689], ["O", "4e", 0.1401, 0.5709, 0.8002], ["O", "4e", 0.2955, 0.1934, 0.0796], ["O", "4e", 0.3419, 0.1515, 0.4244], ["O", "4e", 0.4782, 0.0237, 0.734], ["N", "4e", 0.2987, 0.1321, 0.8293], ["N", "4e", 0.3401, 0.6999, 0.4064], ["H", "4e", 0.0162, 0.1941, 0.5032], ["H", "4e", -0.0203, 0.5879, 0.7485], ["H", "4e", 0.159, 0.6509, 0.1775], ["H", "4e", 0.2104, 0.6511, 0.8307], ["S", "4e", 0.3887, 0.2243, 0.9851]], "relaxed_in": "r²SCAN+rVV10", "starting_structure": "a measured one from the Crystallography Open Database"}, "values": {"r²SCAN_gap_without_the_coupling_eV": 3.83, "r²SCAN_gap_with_the_coupling_eV": 3.83, "valence_top_at": "near k = (0.42, 0, 0)", "conduction_bottom_at": "zone-boundary point k = (0.5, 0, 0)", "valence_spin_splitting_meV": 0, "valence_spin_splitting_coefficient_α_eV_Å": 0, "conduction_spin_splitting_meV": 0, "conduction_spin_splitting_coefficient_α_eV_Å": 0}, "ground_state": {"method": "r²SCAN+rVV10", "program": "dft", "energy_above_hull_meV_per_atom": 139, "magnetic_order": "none"}, "notes_on_the_results": {"notes": ["Without the coupling, neither edge is a threefold level that lies clear of the other bands, so no split-off energy is given."]}, "run_times": {"this_property": ["r²SCAN single point, 2 runs (68 atoms): 13 s (20 k-points) and 20 s (60 k-points) on 16 vCPUs (AMD EPYC).", "r²SCAN single point with band energies, 3 runs (68 atoms, 20 k-points): from 16 s (bands at 17 k-points) to 37 s (bands at 68 k-points) on 16 vCPUs (AMD EPYC), summing to 71 s.", "r²SCAN+SOC single point with band energies (68 atoms, 20 k-points, with a search for the band edges over many further k-points): 54 s on 16 vCPUs (AMD EPYC).", "Together these used 42 vCPU-minutes."]}}